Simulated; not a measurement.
{"formula": "NiScGaO4", "space_group": "Imma", "property": "electric field gradients and quadrupole couplings", "method": {"name": "r²SCAN+U (U = 2.4 eV on Ni)", "program": "our DFT code", "known_error": "In our tests on 74 crystals, none a known magnet or with a U, 83 quadrupole couplings lay typically 10% from the measured ones, but small ones can be far off, and in four salts with nearly degenerate d orbitals Fe's Mössbauer splittings were mostly 1.6 to 3 times too large."}, "notes": ["The gradients are for atoms at rest. Vzz is the tensor's principal value of largest size. A coupling is the size of eQVzz/h, for the isotope's tabulated quadrupole moment Q (Stone, IAEA, INDC(NDS)-0833, 2021). A site's number counts its element's sites in the structure's order.", "The gradient at Ni is less sure than the known error says. In our repeats of gradients over 0.3 × 10²¹ V/m² that passed our other checks, our DFT code's and VASP's sizes differed by over a quarter at 17 of 48 sites of Ni and 12 of 44 of Ir, against 4% of all others.", "The gradients are those of the magnetic state, whose order, uneven filling of the orbitals or slight distortion can give a site a gradient or an asymmetry that the structure's symmetry forbids. Where it makes a site's atoms differ, the largest is given. An NQR line leaves out the hyperfine field of that order, which would split it.", "The remaining notes are on the crystal's structure and ground state.", "In our tests on oxides of divalent Mn or Ni, the gap in r²SCAN with a U was mostly too narrow, by up to 1.8 eV.", "r²SCAN+U can choose the wrong magnetic order, or give one to a crystal that really has none."], "caution": "Some of these results are doubtful; see the notes after them.", "values": {"sites": {"Ni": {"Vzz_1e21_V_per_m2": 0.65, "asymmetry": 0.14, "isotope": "61Ni", "quadrupole_coupling_size_MHz": 2.56, "highest_NQR_line_MHz": 1.28}, "Sc": {"Vzz_1e21_V_per_m2": -1.06, "asymmetry": 0.88, "isotope": "45Sc", "quadrupole_coupling_size_MHz": 5.65, "highest_NQR_line_MHz": 1.11}, "Ga": {"Vzz_1e21_V_per_m2": -1.71, "asymmetry": 0.04, "Vzz_axis": "along b", "isotope": "69Ga", "quadrupole_coupling_size_MHz": 7.06, "highest_NQR_line_MHz": 3.53}, "O1": {"Vzz_1e21_V_per_m2": 7.59, "asymmetry": 0.41, "isotope": "17O", "quadrupole_coupling_size_MHz": 4.7, "highest_NQR_line_MHz": 1.37}, "O2": {"Vzz_1e21_V_per_m2": 6.76, "asymmetry": 0.4, "isotope": "17O", "quadrupole_coupling_size_MHz": 4.18, "highest_NQR_line_MHz": 1.22}}}, "structure": {"cell": {"a": 5.93, "b": 6.087, "c": 8.394}, "sites": [["Ni", "4c", 0.25, 0.25, 0.25], ["Sc", "4a", 0, 0, 0], ["Ga", "4e", 0, 0.25, 0.6269], ["O", "8h", 0, 0.0063, 0.2493], ["O", "8i", 0.2421, 0.25, 0.0017]], "relaxed_in": "r²SCAN+U (U = 2.4 eV on Ni)", "starting_structure": "a calculated one from the Alexandria database"}, "ground_state": {"method": "r²SCAN+U", "program": "our DFT code", "energy_above_hull_meV_per_atom": 29, "magnetic_order": "antiferromagnetic"}, "notes_on_the_results": {"notes": ["By Löwdin's projections, Ga's p orbital along the axis of Vzz holds 0.44 electrons, and the two across it 0.43 each on average. These counts move charge from anions to cations, so they compare only between sites with like neighbours, and to about 0.03 electron. In our tests an imbalance of under 0.2 electron followed the gradient poorly.", "Where the asymmetry is near 1, Vzz's sign and axis say little."]}, "run_times": {"this_property": ["Our DFT code, r²SCAN+U single point with electric field gradients (28 atoms, 144 k-points, spin-polarised): 58 s on 16 vCPUs (AMD EPYC).", "Our DFT code, r²SCAN+U single point (28 atoms, 144 k-points, spin-polarised): 56 s on 16 vCPUs (AMD EPYC).", "Together these used 30 vCPU-minutes."]}}